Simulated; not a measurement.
{"formula": "NiSiO3", "space_group": "C2/c", "property": "Bader charges", "method": {"name": "r²SCAN+U (U = 2.4 eV on Ni), with Bader's analysis of the density", "program": "our DFT code", "known_error": "In our tests on over 100 crystals, our DFT code's and VASP's mean charges of an element differed by 0.01 e in the median, and by about 0.3 e at most, in perchlorates, where our DFT code's match a calculation with all the electrons."}, "notes": ["Sites are numbered by element in the order of the structure's list, and are given only where an element's atoms differ by 0.05 e or more.", "A Bader charge is not an oxidation state: in a salt it's usually smaller, and in an alloy it also counts how the atoms share the space.", "Our own script averages the atoms' charges, and gives any maximum of the density on a bond between two like atoms of a non-metal or metalloid to those atoms.", "The remaining notes are on the crystal's structure and ground state.", "In our tests on oxides of divalent Mn or Ni, the gap in r²SCAN with a U was mostly too narrow, by up to 1.8 eV.", "r²SCAN+U can choose the wrong magnetic order, or give one to a crystal that really has none."], "structure": {"cell": {"a": 10.001, "b": 8.779, "c": 5.296, "beta": 112.58}, "sites": [["Ni", "4e", 0, 0.0949, 0.25], ["Ni", "4e", 0, 0.7449, 0.25], ["Si", "8f", 0.2063, 0.4099, 0.2017], ["O", "8f", 0.1177, 0.0913, 0.6648], ["O", "8f", 0.123, 0.2506, 0.1537], ["O", "8f", 0.1512, 0.475, 0.8856]], "relaxed_in": "r²SCAN+U (U = 2.4 eV on Ni)", "starting_structure": "a calculated one from the Open Quantum Materials Database"}, "values": {"mean_charges_e": {"Ni": 1.38, "Si": 3.33, "O": -1.57}, "charges_of_unlike_sites_e": {"O1": -1.51, "O2": -1.53, "O3": -1.68}, "mean_basin_volumes_Å3": {"Ni": 9.4, "Si": 2.8, "O": 13.8}}, "ground_state": {"method": "r²SCAN+U", "program": "our DFT code", "energy_above_hull_meV_per_atom": 21, "magnetic_order": "antiferromagnetic"}, "run_times": {"this_property": ["Our DFT code, r²SCAN+U single point with Bader charges (40 atoms, 112 k-points, spin-polarised): 75 s on 16 vCPUs (AMD EPYC)."]}}